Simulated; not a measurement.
{"formula": "Cd4Te3Se", "space_group": "Pmm2", "property": "infrared spectrum", "method": {"name": "r²SCAN+rVV10, from the harmonic vibrations at Γ and the Born charges, with the response to a field in r²SCAN", "program": "dft", "known_error": "In our tests of r²SCAN on 200 measured infrared and Raman lines of 41 crystals, half of the frequencies were within 1.6% and nine in ten within 7%, soft ones worst, but no intensity was compared with a measurement."}, "notes": ["By symmetry, the optical modes are 2A2, seen in Raman spectra alone; and 7A1 + 5B1 + 7B2, seen in both Raman and infrared spectra.", "The lines are at their harmonic, transverse frequencies. Stability away from Γ wasn't calculated. Only some are described one by one, mostly the strongest. Intensities are areas, averaged over directions and for a mole of the formula as it's written. A relative one has the largest as 100. Brackets give the direction of the field that is absorbed. Only the main shares of the kinetic energy are given. A line with no motion named may still stretch bonds.", "The values leave out spin–orbit coupling.", "The remaining notes are on the crystal's structure and ground state.", "Without spin–orbit coupling, a narrow gap in r²SCAN+rVV10 of a compound of Sb, Te, Hg or Tl can be too wide as well as too narrow.", "With spin–orbit coupling a gap in r²SCAN+rVV10 is usually too narrow, so it needn't be nearer the real one than the gap without."], "caution": "Some of these results are doubtful; see the notes after them.", "values": {"infrared_active_lines": 19, "strongest_line_cm-1": 143, "its_intensity_km_per_mol": 262, "total_intensity_km_per_mol": 1069, "highest_polar_longitudinal_frequency_cm-1": 188, "lines": [{"frequency_cm-1": 31, "symmetry": "B1 (∥ a)", "relative_intensity": 0, "raman_active": true, "kinetic_energy": "Cd 58%, Te 41%"}, {"frequency_cm-1": 142, "symmetry": "A1 (∥ c)", "relative_intensity": 94, "raman_active": true, "kinetic_energy": "Cd 50%, Te 50%", "motion": "stretches Cd–Te"}, {"frequency_cm-1": 143, "symmetry": "B1 (∥ a)", "relative_intensity": 95, "raman_active": true, "kinetic_energy": "Cd 52%, Te 48%", "motion": "stretches Cd–Te"}, {"frequency_cm-1": 143, "symmetry": "B2 (∥ b)", "relative_intensity": 100, "raman_active": true, "kinetic_energy": "Te 49%, Cd 48%", "motion": "stretches Cd–Te"}, {"frequency_cm-1": 144, "symmetry": "B2 (∥ b)", "relative_intensity": 8, "raman_active": true, "kinetic_energy": "Te 57%, Cd 43%", "motion": "stretches Cd–Te"}, {"frequency_cm-1": 148, "symmetry": "B1 (∥ a)", "relative_intensity": 12, "raman_active": true, "kinetic_energy": "Te 55%, Cd 43%", "motion": "stretches Cd–Te"}, {"frequency_cm-1": 155, "symmetry": "A1 (∥ c)", "relative_intensity": 10, "raman_active": true, "kinetic_energy": "Te 51%, Cd 41%", "motion": "stretches Cd–Te"}, {"frequency_cm-1": 166, "symmetry": "B1 (∥ a)", "relative_intensity": 30, "raman_active": true, "kinetic_energy": "Se 66%, Cd 30%", "motion": "stretches Cd–Se"}, {"frequency_cm-1": 169, "symmetry": "A1 (∥ c)", "relative_intensity": 28, "raman_active": true, "kinetic_energy": "Se 64%, Cd 27%", "motion": "stretches Cd–Se"}, {"frequency_cm-1": 178, "symmetry": "B2 (∥ b)", "relative_intensity": 27, "raman_active": true, "kinetic_energy": "Se 68%, Cd 28%", "motion": "stretches Cd–Se"}], "all_absorbing_lines_cm-1": [31, 34, 36, 48, 51, 96, 97, 130, 136, 142, 143, 143, 144, 148, 153, 155, 166, 169, 178], "their_relative_intensities": [0, 0, 0, 0, 0, 0, 1, 0, 0, 94, 95, 100, 8, 12, 3, 10, 30, 28, 27]}, "structure": {"cell": {"a": 4.538, "b": 9.083, "c": 6.397}, "sites": [["Cd", "1a", 0, 0, 0], ["Cd", "1b", 0, 0.5, 0.0345], ["Cd", "2h", 0.5, 0.2619, 0.4997], ["Te", "1c", 0.5, 0, 0.2599], ["Te", "2g", 0, 0.258, 0.7591], ["Se", "1d", 0.5, 0.5, 0.2576]], "relaxed_in": "r²SCAN+rVV10", "starting_structure": "a calculated one from the Materials Project"}, "ground_state": {"method": "r²SCAN+rVV10", "program": "dft", "energy_above_hull_meV_per_atom": 8, "magnetic_order": "none"}, "notes_on_the_results": {"notes": ["The second strongest line, at 143 cm⁻¹, is 95% as strong as the strongest, so a small error could make them change places.", "The Born charges, as means over directions and each element's atoms, are 2.23 for Cd, −2.14 for Te and −2.50 for Se.", "The remaining notes are on the crystal's structure and ground state.", "Learned potentials relaxed some other structures of this formula and put them higher, and DFT didn't calculate them, so one may still be lower."]}, "run_times": {"this_property": ["r²SCAN+rVV10 finite-difference Γ-point phonons with their ground state (8 atoms, 96 k-points): 3.9 min on 16 vCPUs (AMD EPYC).", "r²SCAN DFPT permittivity and Born charges with their ground state (8 atoms, 96 k-points, 1,120-point k-mesh for the field's response in a reduced basis): 3.5 min on 16 vCPUs (AMD EPYC).", "Together these used 2.0 vCPU-hours."]}}